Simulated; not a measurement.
{"formula": "Mg5Zn2", "space_group": "C2/c", "property": "surface energy and work function", "of": {"face": "(2 0 -1)", "termination": "MgZn, with Mg at 0.66 Å beneath it as cut"}, "method": {"name": "r²SCAN on a slab", "program": "dft", "known_error": "In our r²SCAN tests, work functions were 0.2 eV too low on average and up to 0.7 (37 faces of 16 crystals), and five elements' mean surface energies within 21% of measurement; compounds' are untested."}, "notes": ["The surface stress is rough: in our test on one face of a metal, it went from 0.8 to 1.9 N/m with the mesh and the thickness.", "The cut breaks 21.9 Mg–Mg (3.04 to 3.51 Å) and 15.9 Mg–Zn (2.78 to 2.96 Å) bonds per nm², for the two new faces together.", "The slab is bare and stoichiometric. A learned potential (PET-OMat) chose its cut and starting positions, from which r²SCAN relaxed it, with its middle held. A reconstruction may have been missed, and no other thickness was tried."], "structure": {"cell": {"a": 14.239, "b": 5.245, "c": 7.697, "beta": 99.54}, "sites": [["Mg", "4e", 0, 0.1688, 0.25], ["Mg", "8f", 0.0988, 0.339, 0.9308], ["Mg", "8f", 0.2158, 0.1321, 0.3182], ["Zn", "8f", 0.1017, 0.1812, 0.5838]], "relaxed_in": "r²SCAN", "starting_structure": "a calculated one from the Alexandria database", "slab": {"atoms": 28, "thickness_A": 11.3, "surface_cell": {"a": 5.24, "b": 9.93, "gamma": 74.7}}}, "values": {"surface_energy_J_per_m2": 0.77, "work_function_eV": 3.73, "tensile_surface_stress_averaged_over_directions_N_per_m": 0.5, "outer_atoms_move_out_from_slab_middle_A": {"Zn": -0.05, "Mg": -0.12}}, "ground_state": {"method": "r²SCAN", "program": "dft", "energy_above_hull_meV_per_atom": 37, "magnetic_order": "none"}, "run_times": {"this_property": ["The learned potential PET-OMat, first guess at the structure, which DFT may not use (14 atoms): 11 s on 4 vCPUs (AMD EPYC).", "The learned potential PET-OMat, screening and relaxations of candidate slabs, 4 runs (at most 112 atoms): from 61 s (1 face) to 7.2 min (15 faces) on 16 vCPUs (AMD EPYC), summing to 11 min.", "r²SCAN relaxation in a fixed cell, 3 runs (28 atoms, cell with vacuum): from 15 s (35 k-points, 3 steps) to 55 s (28 k-points, 3 steps) on 16 vCPUs, summing to 91 s.", "r²SCAN single point, 6 runs: from 25 s (28 atoms, 88 k-points, cell with vacuum) to 1.8 min (28 atoms, 66 k-points, cell with vacuum) on 16 vCPUs, summing to 6.5 min.", "Together these used 5.0 vCPU-hours.", "These runs were for 3 cuts of its faces together."]}}